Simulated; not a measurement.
{"formula": "Ni(SO4)2", "space_group": "R3", "property": "magnetic ordering temperature, exchange couplings and magnons", "method": {"name": "r²SCAN+U (U = 2.4 eV on Ni) fit to collinear orders' energies, with a classical Monte Carlo", "program": "The DFT code and UppASD 6.0.2", "known_error": "On oxides and fluorides with a U it was mostly too low, and came within a quarter of the measured ordering temperature for 7 of 9 in our first test but only 1 of 11 in a second, where it gave 0.1 to 2 times the measured one, and it was far too high for a ferromagnetic iodide."}, "notes": ["The couplings are from the energies of collinear orders, with the relaxed crystal held. 20 runs were made, in cells of up to 66 atoms. The k-meshes have 24 to 50 points.", "The Curie–Weiss temperature is much rougher than an ordering temperature, and can have the wrong sign where couplings compete.", "With the same couplings, quantum spins S would have mean-field and Curie–Weiss temperatures (S + 1)/S times as large as these classical ones.", "With a U the couplings and magnons may still be too strong. Classical spins order too low, which can hide that in the temperature.", "An element's sites are numbered as they come in the structure.", "The remaining notes are on the crystal's structure and ground state.", "In our tests on oxides, the gap in r²SCAN with a U missed measured ones by 0.5 eV on average, and was about as often too wide as too narrow.", "r²SCAN+U can choose the wrong magnetic order, or give one to a crystal that really has none."], "caution": "Some of these results are doubtful; see the notes after them.", "values": {"curie_temperature_K": null}, "structure": {"cell": {"a": 8.414, "c": 22.317}, "sites": [["Ni", "3a", 0, 0, 0], ["Ni", "3a", 0, 0, 0.2063], ["Ni", "3a", 0, 0, 0.4924], ["S", "9b", 0.0073, 0.7102, 0.597], ["S", "9b", 0.019, 0.2945, 0.0986], ["O", "9b", 0.0077, 0.799, 0.5413], ["O", "9b", 0.0313, 0.2056, 0.4368], ["O", "9b", 0.0884, 0.2282, 0.0507], ["O", "9b", 0.1029, 0.2555, 0.7585], ["O", "9b", 0.1265, 0.47, 0.8243], ["O", "9b", 0.1589, 0.7032, 0.9273], ["O", "9b", 0.1688, 0.7451, 0.3142], ["O", "9b", 0.1917, 0.7492, 0.612]], "relaxed_in": "r²SCAN+U (U = 2.4 eV on Ni)", "starting_structure": "a calculated one from the Materials Project"}, "ground_state": {"method": "r²SCAN+U", "program": "dft", "energy_above_hull_meV_per_atom": 167, "magnetic_order": "ferrimagnetic"}, "notes_on_the_results": {"notes": ["The fit is too poor for any of the figures below to be given as a value. Such a misfit comes from couplings of more than two spins, from orbitals that are filled differently in different orders, or from longer couplings than could be fitted.", "They are fitted to E = −Σ J e·e over pairs of unit vectors, so a positive J favours parallel spins. There are 7 couplings, out to 8.4 Å, which take in those of longer bonds. Of the couplings, 3 are too small to tell from none, and taken as none. The fit has no separate term for 2 bonds within that reach, the shortest at 8.41 Å, so their couplings are either missing or taken in by others. The fit misses the energies by 3.5 meV per spin, where those energies span 33 meV per spin. The spins are Ni1 4.0, Ni2 4.1 and Ni3 3.9 μB, as their shares of the net moment when all are parallel.", "The chief couplings in meV, each with the first atom's number of such neighbours and how their spins lie: Ni1–Ni2 +11.3 (1 at 4.60 Å, parallel), +8.0 (3 at 5.62 Å, parallel); Ni2–Ni3 −3.7 (3 at 4.97 Å, opposed); Ni1–Ni3 −4.4 (3 at 6.22 Å, opposed).", "All of one atom's couplings add up to: Ni1 +48.6, Ni2 +46.7, Ni3 +24.4 meV. In such a sum each counts as positive where it favours this order. In the model, parallel spins lie 16 meV per spin above this order, with the structure held.", "In the model this order is stable against every small turn, so no spiral, canting or other order lies lower.", "In a classical Monte Carlo (UppASD) it orders at 113 K, against 164 K in mean field. The Curie–Weiss temperature is +32 K for these classical spins. In a ferrimagnet the Curie–Weiss temperature describes only the susceptibility far above the transition, and says little about the transition itself.", "Magnons, by UppASD's linear spin-wave theory without anisotropy: their band is 41 meV wide, and the stiffness D of ħω = Dq² is 131 meV Å², the geometric mean of three principal values that run from 110 to 140. That is an exchange stiffness A of 0.92 pJ/m. The stiffness is for the crystal's own net moment, which is 1.90 times the sum of the model's spins."]}, "run_times": {"this_property": ["r²SCAN+U single point, 20 runs (spin-polarised): from 22 s (33 atoms, 50 k-points) to 2.4 min (66 atoms, 24 k-points) on 16 vCPUs (Intel Xeon), summing to 22 min.", "UppASD, classical Heisenberg Monte Carlo temperature scan with the model's ground state and spin waves (3 spins and 10 couplings per cell, supercells of some thousands of spins): 18 s on 16 vCPUs (AMD EPYC).", "Together these used 6.0 vCPU-hours."]}}